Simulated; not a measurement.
{"formula": "Ca2N", "space_group": "R-3m", "property": "phonon spectrum", "method": {"name": "harmonic phonons by finite displacements in r²SCAN+rVV10", "program": "The DFT code for the forces and phonopy 4.13 for the interpolation, with our own scripts for the force constants and sums", "known_error": "In our tests on crystals that r²SCAN makes metals without moments, the entropy at 298 K was typically 2% from the measured one and at worst 13% too low (13 crystals), the highest optical frequency at Γ, without any longitudinal shift, typically 4% and at worst 14% (14), and the zone's boundary wasn't tested."}, "notes": ["The force constants are from frozen waves at 8 distinct wavevectors, on a superlattice that is at least 14 Å across. The softest waves were calculated again with more k-points.", "The electrons are smeared by 0.15 eV, which weakens any anomaly that comes from the Fermi surface.", "The sums over the modes are given whether or not the crystal survives to each temperature, and leave out anharmonicity, thermal expansion and the electrons' part.", "The k-points can move a metal's low modes far: in our tests a denser mesh raised one by half in one metal, and made a large imaginary one real in another.", "An instability that the Fermi surface causes between the calculated wavevectors could be missed, as could a weak one to a uniform strain.", "The Debye temperature is that of a Debye spectrum with the same mean frequency, and can lie far from the usual one, which rests on the sound waves.", "The dispersion's lines are in the reciprocal axes of the conventional cell, and run from Γ up to the wave that doubles the primitive cell. A point with * is interpolated, which is least sure for the lowest branches, and can make a real mode imaginary.", "Wavevectors q are in the reciprocal axes of the conventional cell."], "structure": {"cell": {"a": 3.58, "c": 19.207}, "sites": [["Ca", "6c", 0, 0, 0.2685], ["N", "3a", 0, 0, 0]], "relaxed_in": "r²SCAN+rVV10", "starting_structure": "a measured one from the Crystallography Open Database"}, "values": {"has_imaginary_modes": false, "highest_frequency_cm-1": 488, "optical_frequencies_at_gamma_cm-1": [175, 175, 309, 331, 331, 423], "frequencies_at_zone_boundary_cm-1": {"q = (0, 0, 3/2)": [21, 21, 81, 173, 173, 294, 331, 331, 399], "q = (0, 1/2, 1)": [159, 171, 177, 179, 266, 290, 305, 334, 482], "q = (1/2, 0, 1/2)": [160, 162, 174, 184, 260, 296, 313, 334, 482]}, "dispersion_cm-1": {"(ζ, 0, 0)": {"ζ = 0": [0, 0, 0, 175, 175, 309, 331, 331, 423], "ζ = 3/8*": [127, 142, 181, 188, 258, 279, 332, 336, 480], "ζ = 3/4": [96, 107, 165, 179, 224, 267, 333, 366, 464], "ζ = 9/8*": [58, 71, 95, 177, 190, 283, 333, 385, 396], "ζ = 3/2": [159, 171, 177, 179, 266, 290, 305, 334, 482]}, "(ζ, ζ, 0)": {"ζ = 0": [0, 0, 0, 175, 175, 309, 331, 331, 423], "ζ = 1/6*": [91, 129, 167, 194, 234, 268, 335, 374, 461], "ζ = 1/4": [147, 175, 178, 227, 253, 268, 311, 380, 458], "ζ = 1/3*": [177, 180, 184, 246, 254, 257, 292, 422, 423], "ζ = 1/2": [159, 171, 177, 179, 266, 290, 305, 334, 482]}, "(0, 0, ζ)": {"ζ = 0": [0, 0, 0, 175, 175, 309, 331, 331, 423], "ζ = 3/8*": [8, 8, 31, 175, 175, 307, 331, 331, 420], "ζ = 3/4*": [15, 15, 57, 174, 174, 302, 331, 331, 411], "ζ = 9/8*": [19, 19, 75, 174, 174, 296, 331, 331, 402], "ζ = 3/2": [21, 21, 81, 173, 173, 294, 331, 331, 399]}}, "density_of_states": {"bin_width_cm-1": 25, "percent_of_modes": [0, 1, 2, 3, 4, 5, 9, 17, 4, 5, 11, 6, 4, 8, 5, 3, 2, 1, 5, 3]}, "mean_frequency_cm-1": 253, "mean_frequency_by_element_cm-1": {"Ca": 200, "N": 361}, "debye_temperature_of_the_mean_frequency_K": 486, "widest_gap_cm-1": 0, "zero_point_energy_meV_per_atom": 47.1, "vibrational_free_energy_meV_per_atom": {"50 K": 47, "100 K": 45, "200 K": 34, "298 K": 13, "600 K": -91, "1000 K": -287}, "vibrational_entropy_J_per_K_mol_atoms": {"50 K": 1.4, "100 K": 5.9, "200 K": 16.2, "298 K": 24.4, "600 K": 40.5, "1000 K": 53.0}, "isochoric_heat_capacity_J_per_K_mol_atoms": {"50 K": 3.3, "100 K": 10.5, "200 K": 18.8, "298 K": 21.7, "600 K": 24.1, "1000 K": 24.6}, "isochoric_specific_heat_at_298_K_J_per_g_K": 0.692, "mean_on_site_force_constant_N_per_m": {"Ca": 106, "N": 115}, "rms_displacement_along_one_axis_at_298_K_Å": {"Ca": 0.1, "N": 0.102}, "rms_displacement_along_one_axis_at_0_K_Å": {"Ca": 0.05, "N": 0.063}, "rms_displacement_by_axis_at_298_K_Å": {"Ca": {"c": 0.107, "perpendicular to c": 0.097}, "N": {"c": 0.116, "perpendicular to c": 0.094}}}, "ground_state": {"method": "r²SCAN+rVV10", "program": "dft", "energy_above_hull_meV_per_atom": 0, "magnetic_order": "none"}, "notes_on_the_results": {"notes": ["The zone's boundary is listed only where a wave doubles the cell. The softest mode there has 85% of its kinetic energy on Ca and 15% on N, and moves the atoms mostly perpendicular to c.", "The spectrum has no gap wider than 6 cm⁻¹."]}, "run_times": {"this_property": ["r²SCAN+rVV10 single point (3 atoms, 2,048 k-points): 14 s on 4 vCPUs (Intel Xeon).", "r²SCAN+rVV10 single point, 28 runs: from 12 s (3 atoms, 2,048 k-points) to 67 s (6 atoms, 2,592 k-points) on 16 vCPUs (AMD EPYC), summing to 14 min.", "r²SCAN+rVV10 single point (3 atoms, 5,184 k-points): 21 s on 4 vCPUs (AMD EPYC).", "phonopy, phonon spectrum and thermal properties from given force constants (3 atoms): 2 s on 4 vCPUs (AMD EPYC).", "phonopy, phonon density of states from given force constants (3 atoms): 2 s on 4 vCPUs (AMD EPYC).", "phonopy, phonon dispersion from given force constants (3 atoms): 2 s on 4 vCPUs (AMD EPYC).", "Together these used 3.8 vCPU-hours."]}}